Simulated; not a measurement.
{"film": "amorphous InGaZnO₄ (cooled at 270 K/ps)", "defect": "an added water molecule", "series": "Water molecules in amorphous InGaZnO₄ (cooled at 270 K/ps), from site to site", "method": "Plane-wave PAW DFT in our DFT code, at the one k-point (¼, ¼, ¼) and at the film's own fixed lattice. r²SCAN found the structures, with the middle of a smooth cutoff at 330 eV in the searches and then at 540 eV. HSE06, DD-PBE0 and HISS are single points at those structures, at 510 eV. DD-PBE0 has 1/ε∞ = 0.279 of exact exchange, by the film's calculated ε∞, and HISS is a double range-separated hybrid. An even number of electrons was relaxed without spin, and then tested for a lower magnetic state in r²SCAN, but not in the hybrids. \"HSE06, relaxed\" is no single point, but has each structure converged again in HSE06. At each charge DFT relaxed starting structures about the site. Where a first round of those gave a form of the wanted sort, with an even number of electrons, a learned potential proposed more. The lowest form of that sort was taken, which needn't be the lowest in the cell. Where hops were searched, it then settled, step by step, into any lower minimum that it reaches with its charge kept, either over less than 0.2 eV or, if that minimum is no hop away, by a way no higher than its lowest hop. The film wasn't annealed about it. Only the neutral molecule was searched, whole or split into two hydroxyls. For those, each H in turn was also tried on every O within 6 Å of the chosen one, so they needn't be neighbours. The first starts lay within about 3.5 Å of the chosen O, and were followed wherever they relaxed to. No dispersion correction was added, which would lower a molecule's energy in the film. Its turning and rattling are treated as harmonic vibrations, which is crude in a wide void. A formation energy counts from the free molecule at rest. The edges are from a 2×2×2 mesh through Γ. Electrons that spread over more than a quarter of the atoms are the band's, and give no value. Atoms' charges and spins, lengths and harmonic wavenumbers are r²SCAN's, the last with all but the defect's own atoms held. A free energy adds the ideal gases, those atoms' modes and an O₂'s spin states, less the chosen O's three modes for each O of the film that those atoms include or replace, and no other change in the film's vibrations or edges. To see whether the glass itself had relaxed, each of r²SCAN's forms was undone and relaxed, which can miss a gain. A form one hop away wasn't, and may include one. It's the end of a hop that was recorded, and others may end lower. In, Ga and Zn count as bonded to O, F or N within 2.65, 2.35 and 2.5 Å, and to Cl within 0.35 more. Two anions are bonded within 2.1 Å, or 2.3 with Cl. A metal's count of O leaves out an added O₂. Its bond to O is broken or made if it passes that length by 0.15 Å on both sides. Coordinates are in Å from the middle of the defect's anions, or from the O that has most of a lone hole, as are a form's distances to the chosen site and to other forms. The film's change leaves out any atom that is added or taken out, with its bonds.", "film's_making": "The film is modelled by 8 cubic, periodic and stoichiometric cells of 168 atoms, with no surface and no hydrogen of their own. A learned potential cooled each from a melt, at 270 K/ps from 1,900 to 700 K, at no pressure. r²SCAN relaxed the cells to zero pressure, though a cube keeps a shear stress of about 1 GPa, and aged them: it put a vacancy (neutral, and +2) or a proton at each O, or a hydride beside each metal atom, relaxed, undid that and relaxed again, and kept any form that was over 0.04 eV lower with no O–O or metal–metal bond. A wider search can still find lower ones. A sputtered or ALD film isn't made so, and its structure may differ.", "known_errors": "At 30 sites of ten such defects in three compositions, r²SCAN's search was repeated with up to twice the starts and other random shakes. Of their 55 forms, 51 kept their energy within 0.05 eV. The other four differed by 0.3 to 0.5 eV (20 to 35% of r²SCAN's mean gap), two each way, so a search can miss a lower form. In cells four times as large, relaxed again in r²SCAN at the lower cutoff and with no new search, 55 formation energies moved by 0.13 eV, and 39 levels by 0.12 (root mean squares; both about 9% of that gap). Those of charged added O, of two holes and of two trapped electrons moved by up to 0.5. At the same structures, 16 r²SCAN levels differed in VASP by 0.04 eV, and 47 formation energies by 0.08 (root mean squares; 3 and 6% of that gap).", "lab_check": "No energy or level of this defect in an amorphous film was compared with a measurement, so those and their trends with composition are unchecked. In crystals, the enthalpies of making Zn(OH)₂, GaOOH and In(OH)₃ from their metals' oxides and water vapour were compared with measured ones, at 298 K and with r²SCAN's harmonic modes. HSE06's were 20% off (0.14 eV for each H₂O; a root mean square), within our bar of 0.2 eV, DD-PBE0's 19%, HISS's 18% and r²SCAN's 6%. HSE06's changes between metals were off by 97% of the measured changes (0.2 eV), which misses our bar of 50%, mostly as it binds GaOOH's water too weakly. The other hybrids' were about as far off, and r²SCAN's by 25%.", "cell": {"atoms": "In24 Ga24 Zn24 O96", "side_Å": 12.87, "film's_density_g/cm³": 5.75}, "site": "cell 4, site 151, an O that was chosen beside its cell's widest void, though its defect then led to a lower form of the cell", "cell's_gap_eV": {"r²SCAN": 1.29, "HSE06": 2.31, "DD-PBE0": 3.28, "HISS": 3.2, "HSE06, relaxed": 2.53}, "charges": [{"charge": "0", "starting_structures": "175", "it_is": "two hydroxyls", "its_anions": [{"atom": "O", "its_metals_(and_how_many_O_each_has)": "Zn at 2.12 Å (4 O), In at 2.20 Å (5 O), In at 2.26 Å (6 O)", "Bader_charge_e": -1.27}, {"atom": "O", "Bader_charge_e": -1.3}], "hydrogen": [{"nearest_O_Å": 1.002, "next_O_Å": 1.53, "between_those_O_Å": 2.53, "other_H_Å": 2.955, "Bader_charge_e": 0.63}, {"nearest_O_Å": 0.967, "next_O_Å": 2.46, "between_those_O_Å": 2.9, "nearest_O's_metals": "Zn at 2.12 Å (4 O), In at 2.20 Å (5 O), In at 2.26 Å (6 O)", "other_H_Å": 2.955, "Bader_charge_e": 0.6}], "from_the_chosen_site_Å": 2.44, "film's_change": {"furthest_move": "Zn by 0.46 Å", "bonds_broken": "1 Zn–O"}, "its_own_atoms'_wavenumbers_cm⁻¹": [3741, 2936, 1241, 966, 804, 552, 534, 405, 390, 360, 216, 204], "formation_energy_eV": {"HSE06, relaxed": -1.44}, "to_add_for_a_free_energy_eV": {"against": "0.01 bar of H₂O", "100 °C": 0.85}}], "notes": ["Adding this defect and undoing it lowered the cell by 0.86 eV in r²SCAN, so the search began again from the lower cell, in which the chosen O may have moved, and all values are counted from that.", "HSE06's relaxation of the perfect film moved an atom by 0.8 Å, so its formation energies may include a change of the film's own."], "note_on_the_runs": "A run of rough relaxations has up to four, with the time of all and the steps of the longest.", "run_times": ["rough r²SCAN relaxations of a search, in our DFT code, 189 runs (168 to 171 atoms): 73 to 2,612 s each on 4 vCPUs (AMD EPYC, Intel Xeon).", "relaxations with a learned potential, and not DFT, 4 runs (171 atoms): 6 to 8 s each on one shared H100.", "r²SCAN relaxation and single point, in our DFT code, 6 runs (168 to 171 atoms): 170 to 382 s each on 8 vCPUs (AMD EPYC, Intel Xeon).", "single points in HSE06, DD-PBE0, HISS, with the search for lower states, in our DFT code, 3 runs (168 to 171 atoms): 39 to 53 s each on one H100.", "HSE06 relaxation and single point, in our DFT code, 3 runs (168 to 171 atoms): 24 to 39 s each on one H100.", "r²SCAN force constants by finite differences, in our DFT code, 3 runs (168 to 171 atoms): 176 to 1,845 s each on 8 vCPUs (AMD EPYC, Intel Xeon).", "the molecule H₂O in each method, with its modes, in our DFT code (3 atoms): 603 s on 8 vCPUs (Intel Xeon).", "rough r²SCAN relaxations of a search, in our DFT code (168 atoms): 53 s on 8 vCPUs (AMD EPYC).", "single points in r²SCAN, HSE06, DD-PBE0, HISS, with the search for lower states, in our DFT code (168 atoms): 128 s on one H100.", "single points in HSE06, with the search for lower states, in our DFT code (168 atoms): 37 s on one H100.", "r²SCAN relaxation and single point, in our DFT code (168 atoms): 19 s on one H200."]}